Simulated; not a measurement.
{"series": "The resistivity of foreign atoms between the sites of V", "what_changes": "the foreign element", "about": "These values are gathered from the members' own records, and the series may have further members that aren't given here. A pair of members is compared in the methods that have both. The methods disagree on it if two put it in opposite orders, each by more than any stated margin, and it's otherwise too close to tell if one is within that margin. Signs are counted likewise. A percentage is null where the mean size is within the margin. Agreement between methods doesn't show that they're right.", "quantities": [{"quantity": "the added resistivity in the dilute limit, in µΩ·cm per at.%, as a mean over directions", "methods_and_checks": ["The cold residual resistivity of a lone relaxed defect, by plane-wave PAW DFT, with no spin–orbit coupling. This method passed its lab check on elemental metals. The main method differed from the measured residual resistivities of 67 solutes and vacancies, in 12 elemental metals, by 30% on average, where our limit for passing is 35%. The 6 vacancies were off by a factor of 1.6 on average (5 too high), and the 12 solutes in cobalt by a factor of 1.6 on average (11 too low). The worst was a magnetic solute, too low by a factor of 4.9 in r²SCAN, but within a quarter in three other functionals. The main method differed from 6 less certain values, among them Ru's only two, by a factor of 2.3 on average. We found no measurement for Rh, Ir or a compound."], "members": [{"member": "H"}, {"member": "B"}, {"member": "C"}, {"member": "N"}, {"member": "O"}, {"member": "F"}, {"member": "P"}, {"member": "S"}, {"member": "Cl"}]}]}